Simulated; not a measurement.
{"material": "amorphous TaYO₄ on GaSb", "family": "amorphous insulators on silicon, germanium and other cubic channels", "design": {"channel": "GaSb", "host": "Y", "guest": "Ta", "share": 0.5, "nitrogen": 0}, "what": "one periodic stack of amorphous TaYO₄ and GaSb(001), with two interfaces", "formula": "Ga48Ta25Y25O112Sb40", "method": "A stack is periodic, with two abrupt interfaces on GaSb(001), and has no native oxide, interlayer, hydrogen or fixed charge. Both of the channel's faces end in Ga. The insulator has just enough extra anions to take the electrons of the faces' cut bonds. The insulator was melted and quenched between the faces by the learned potential PET-MAD, with every mass set to 25 u, under restraints that keep the channel whole, its back bonds free of anions, the anions apart and the film unpolarised. Then r²SCAN relaxed it for up to about eight steps at one k-point, with the channel's inner planes held, and lined up the two sides by the potentials at their atoms. The insulator's edges are medians over 6 cells of the glass alone, which PET-MAD quenched and r²SCAN relaxed. They are from PBE0 with 1/ε∞ of exact exchange, in one snapshot of PET-MAD's zero-point and 300 K vibrations. The channel's edges are HSE06's at r²SCAN's lattice, with the valence edge raised as spin–orbit coupling raises r²SCAN's. The code is our DFT code, but for the channel's lattice and spin–orbit shift and the glass's ε∞, which are VASP's.", "check_against_measurements": {"summary": "This method failed its check, against internal photoemission from one group on 12 channels and photoemission from seven groups on silicon. Between channels, a change in the insulator's conduction edge over the channel's valence edge was 0.68 eV off (root mean square), where 0.5 was allowed and predicting no change gives 0.70. A change of insulator was 0.69 eV off for electrons, against 0.64, and 0.87 for holes, against 0.92. Without silica, both were about twice as far off as predicting no change. Against internal photoemission, the conduction edges of insulators other than silica lay 0.5 eV too low on silicon, on average, and 0.5 eV too high on germanium. Barriers for holes were 0.7 eV too high on average, and Al₂O₃'s and HfO₂'s on silicon 0.9 to 2.3 eV too high. Nine of the alloy channels weren't compared, SiGe among them. The channel's gap, which the barrier for electrons subtracts, is unchecked, as are the density, the permittivity and the bonds.", "properties": {}}, "caveats": ["The potential feels no long-range field, and it sets where the ions near the interface end up, and so the interface's dipole. Melting eight pairs again in r²SCAN moved their mean barriers by up to 0.7 eV, and the standard errors leave that out.", "A stack has a gap if r²SCAN gives it over 0.3 eV at its one k-point. The others are averaged in, and the mean is unsound if they are the majority.", "By our own rule, a cell is partly crystallised if its cations' strongest Bragg peak is over half a perfect crystal's. Glassy ones have 0.15 to 0.4 of it, and some lie between.", "The hybrid's gaps of these glasses can miss those of real films by about 2 eV either way. Silica's is 9.9 eV against a measured 8.9 (Afanas'ev and Stesmans, 2000)."], "this_stack": {"electron_barrier_ev": 1.341, "hole_barrier_ev": 4.072, "r2scan_gap_at_one_k_point_ev": 1.111}, "mean_of_all_stacks": {"electron_barrier_ev": 1.841, "hole_barrier_ev": 3.574, "percent_with_a_gap": 100.0}, "partly_crystallised": false, "strongest_bragg_peak_of_the_cations": 0.226, "mean_atom_of_the_channel_faces": {"bonds_to_insulator_anions": 2.188, "bonds_to_insulator_cations": 0.0, "bonds_along_the_face": 0.0, "share_with_under_four_bonds": 0.0}, "largest_force_left_ev_angstrom": 0.148, "quench_ps": 13.8, "structure_from_learned_potential": {"lattice_angstrom": [[12.272, 0.0, 0.0], [0.0, 12.272, 0.0], [0.0, 0.0, 34.403]], "sites_fractional": [["Ga", 0.0298, 0.0389, 0.4529], ["Ga", 0.2339, 0.2169, 0.4491], ["Ga", 0.0336, 0.5317, 0.448], ["Ga", 0.2257, 0.7199, 0.4526], ["Ga", 0.543, 0.0499, 0.4465], ["Ga", 0.7205, 0.2136, 0.451], ["Ga", 0.5322, 0.5205, 0.4406], ["Ga", 0.7192, 0.7377, 0.4364], ["Sb", 0.1294, 0.3738, 0.4059], ["Sb", 0.3758, 0.1224, 0.401], ["Sb", 0.1263, 0.8778, 0.4084], ["Sb", 0.3727, 0.6263, 0.4037], ["Sb", 0.638, 0.3723, 0.4004], ["Sb", 0.8806, 0.1326, 0.4038], ["Sb", 0.6174, 0.8889, 0.3974], ["Sb", 0.8799, 0.6269, 0.4027], ["Ga", 0.002, 0.2554, 0.358], ["Ga", 0.2485, 0.9959, 0.3583], ["Ga", 0.0028, 0.7567, 0.359], ["Ga", 0.2525, 0.4991, 0.3585], ["Ga", 0.5003, 0.2545, 0.3575], ["Ga", 0.7573, 0.0045, 0.3568], ["Ga", 0.4951, 0.751, 0.3571], ["Ga", 0.7554, 0.5018, 0.3567], ["Sb", 0.125, 0.125, 0.3121], ["Sb", 0.375, 0.375, 0.3121], ["Sb", 0.125, 0.625, 0.3121], ["Sb", 0.375, 0.875, 0.3121], ["Sb", 0.625, 0.125, 0.3121], ["Sb", 0.875, 0.375, 0.3121], ["Sb", 0.625, 0.625, 0.3121], ["Sb", 0.875, 0.875, 0.3121], ["Ga", 0.0, 0.0, 0.2675], ["Ga", 0.25, 0.25, 0.2675], ["Ga", 0.0, 0.5, 0.2675], ["Ga", 0.25, 0.75, 0.2675], ["Ga", 0.5, 0.0, 0.2675], ["Ga", 0.75, 0.25, 0.2675], ["Ga", 0.5, 0.5, 0.2675], ["Ga", 0.75, 0.75, 0.2675], ["Sb", 0.125, 0.375, 0.2229], ["Sb", 0.375, 0.125, 0.2229], ["Sb", 0.125, 0.875, 0.2229], ["Sb", 0.375, 0.625, 0.2229], ["Sb", 0.625, 0.375, 0.2229], ["Sb", 0.875, 0.125, 0.2229], ["Sb", 0.625, 0.875, 0.2229], ["Sb", 0.875, 0.625, 0.2229], ["Ga", 0.0, 0.25, 0.1784], ["Ga", 0.25, 0.0, 0.1784], ["Ga", 0.0, 0.75, 0.1784], ["Ga", 0.25, 0.5, 0.1784], ["Ga", 0.5, 0.25, 0.1784], ["Ga", 0.75, 0.0, 0.1784], ["Ga", 0.5, 0.75, 0.1784], ["Ga", 0.75, 0.5, 0.1784], ["Sb", 0.125, 0.125, 0.1338], ["Sb", 0.375, 0.375, 0.1338], ["Sb", 0.125, 0.625, 0.1338], ["Sb", 0.375, 0.875, 0.1338], ["Sb", 0.625, 0.125, 0.1338], ["Sb", 0.875, 0.375, 0.1338], ["Sb", 0.625, 0.625, 0.1338], ["Sb", 0.875, 0.875, 0.1338], ["Ga", 0.001, 0.0028, 0.0871], ["Ga", 0.2557, 0.2461, 0.0886], ["Ga", 0.0083, 0.4929, 0.0902], ["Ga", 0.2543, 0.7532, 0.086], ["Ga", 0.4888, 0.0147, 0.0873], ["Ga", 0.751, 0.2498, 0.0883], ["Ga", 0.4934, 0.507, 0.0868], ["Ga", 0.7445, 0.7552, 0.0916], ["Sb", 0.1334, 0.3727, 0.0438], ["Sb", 0.3608, 0.1268, 0.0377], ["Sb", 0.1324, 0.8883, 0.0402], ["Sb", 0.3668, 0.6257, 0.0387], ["Sb", 0.6258, 0.3767, 0.0452], ["Sb", 0.8821, 0.1363, 0.0415], ["Sb", 0.6201, 0.882, 0.048], ["Sb", 0.8741, 0.6211, 0.0532], ["Ga", 0.0276, 0.2427, 0.9942], ["Ga", 0.1678, 0.0052, 0.9708], ["Ga", 0.968, 0.7671, 0.0115], ["Ga", 0.2408, 0.4875, 0.9895], ["Ga", 0.4605, 0.3001, 0.0045], ["Ga", 0.7695, 0.9818, 0.0072], ["Ga", 0.5317, 0.7282, 0.004], ["Ga", 0.7399, 0.5199, 0.0069], ["Y", 0.8281, 0.3888, 0.6274], ["O", 0.5925, 0.9342, 0.7366], ["O", 0.5009, 0.4991, 0.719], ["O", 0.9211, 0.6997, 0.6046], ["O", 0.0917, 0.8899, 0.9458], ["O", 0.312, 0.1375, 0.5837], ["Ta", 0.056, 0.2076, 0.6848], ["O", 0.8768, 0.8788, 0.9965], ["Ta", 0.0248, 0.4738, 0.7073], ["O", 0.1621, 0.2619, 0.6539], ["O", 0.4851, 0.2122, 0.6248], ["Y", 0.1878, 0.7732, 0.8359], ["Y", 0.5669, 0.4134, 0.7699], ["O", 0.4436, 0.9442, 0.5721], ["O", 0.2312, 0.4062, 0.9402], ["O", 0.7754, 0.1812, 0.6053], ["O", 0.5499, 0.7774, 0.9519], ["Y", 0.4697, 0.2967, 0.5041], ["O", 0.744, 0.6734, 0.81], ["Y", 0.8927, 0.0241, 0.7587], ["Y", 0.0566, 0.6411, 0.6398], ["Ta", 0.3335, 0.2321, 0.7383], ["Ta", 0.65, 0.9426, 0.9144], ["Ta", 0.7531, 0.5568, 0.8412], ["Y", 0.0933, 0.4405, 0.5509], ["Ta", 0.5037, 0.6519, 0.7339], ["O", 0.82, 0.9601, 0.6989], ["Y", 0.6873, 0.8131, 0.775], ["O", 0.4271, 0.0779, 0.8623], ["O", 0.2763, 0.0075, 0.5261], ["O", 0.998, 0.5797, 0.7427], ["O", 0.9109, 0.9457, 0.624], ["Y", 0.185, 0.0012, 0.7634], ["O", 0.1708, 0.1688, 0.7275], ["O", 0.5223, 0.9977, 0.9383], ["Ta", 0.0018, 0.533, 0.8417], ["O", 0.2709, 0.1932, 0.7945], ["O", 0.6217, 0.6383, 0.457], ["O", 0.8005, 0.5278, 0.9576], ["O", 0.0374, 0.0641, 0.6646], ["O", 0.8821, 0.4751, 0.816], ["O", 0.1299, 0.1338, 0.4795], ["O", 0.2999, 0.7945, 0.4918], ["Y", 0.1132, 0.2678, 0.7854], ["O", 0.5688, 0.1973, 0.4619], ["Ta", 0.4397, 0.9412, 0.7271], ["O", 0.955, 0.77, 0.6835], ["Ta", 0.3895, 0.8923, 0.5176], ["O", 0.5422, 0.869, 0.8774], ["Ta", 0.2659, 0.7497, 0.7225], ["O", 0.1213, 0.545, 0.5943], ["O", 0.646, 0.5965, 0.8802], ["O", 0.6409, 0.3512, 0.6083], ["O", 0.4724, 0.972, 0.4846], ["O", 0.0318, 0.9367, 0.7283], ["O", 0.2531, 0.3796, 0.7524], ["O", 0.3063, 0.2586, 0.8952], ["O", 0.0282, 0.3299, 0.7267], ["O", 0.6477, 0.4582, 0.8239], ["O", 0.2727, 0.596, 0.7507], ["O", 0.7857, 0.2806, 0.4947], ["O", 0.9403, 0.9885, 0.4928], ["Ta", 0.6485, 0.1992, 0.6335], ["Y", 0.9098, 0.893, 0.9338], ["Y", 0.4015, 0.1253, 0.9265], ["O", 0.4072, 0.5387, 0.9125], ["O", 0.1123, 0.1469, 0.9622], ["O", 0.6009, 0.9587, 0.8125], ["Ta", 0.6898, 0.0849, 0.8214], ["O", 0.8552, 0.0693, 0.8233], ["Ta", 0.9502, 0.9204, 0.6758], ["O", 0.6906, 0.0438, 0.8769], ["O", 0.9714, 0.7172, 0.9565], ["O", 0.3374, 0.8559, 0.8624], ["Y", 0.4152, 0.2494, 0.8337], ["O", 0.7545, 0.8205, 0.9111], ["O", 0.3801, 0.6627, 0.694], ["O", 0.7454, 0.5498, 0.6233], ["O", 0.7125, 0.3312, 0.7486], ["O", 0.1326, 0.5865, 0.9683], ["Ta", 0.8428, 0.4047, 0.5178], ["O", 0.0739, 0.1066, 0.5604], ["O", 0.4606, 0.2712, 0.7664], ["Y", 0.301, 0.2914, 0.6176], ["O", 0.5047, 0.4701, 0.4909], ["Ta", 0.2642, 0.5045, 0.7945], ["O", 0.1873, 0.2963, 0.5621], ["O", 0.7094, 0.0483, 0.4672], ["O", 0.386, 0.088, 0.729], ["O", 0.9712, 0.4597, 0.4945], ["O", 0.7376, 0.5047, 0.5229], ["O", 0.7097, 0.7169, 0.5597], ["O", 0.0541, 0.4531, 0.8857], ["Y", 0.9459, 0.1095, 0.6057], ["O", 0.9371, 0.5009, 0.6644], ["O", 0.6906, 0.8076, 0.6305], ["O", 0.1629, 0.7271, 0.6857], ["O", 0.6008, 0.2004, 0.8259], ["O", 0.8828, 0.583, 0.8787], ["O", 0.7235, 0.1058, 0.7644], ["O", 0.8547, 0.8511, 0.7719], ["O", 0.0364, 0.1047, 0.7847], ["Y", 0.4016, 0.851, 0.9272], ["Y", 0.9974, 0.757, 0.7518], ["Y", 0.5914, 0.6227, 0.5204], ["O", 0.3747, 0.9584, 0.7903], ["O", 0.4702, 0.9253, 0.6754], ["Y", 0.6938, 0.6657, 0.9348], ["O", 0.5217, 0.1574, 0.5437], ["O", 0.4284, 0.3588, 0.5646], ["O", 0.7499, 0.9981, 0.9533], ["Ta", 0.4455, 0.9442, 0.8384], ["O", 0.7681, 0.8118, 0.4811], ["O", 0.8897, 0.174, 0.7179], ["Y", 0.1235, 0.2892, 0.9104], ["O", 0.7455, 0.9642, 0.5473], ["O", 0.1522, 0.5073, 0.6822], ["Y", 0.3293, 0.4787, 0.6962], ["O", 0.2898, 0.6145, 0.831], ["O", 0.123, 0.4476, 0.8112], ["O", 0.5339, 0.5671, 0.5778], ["O", 0.1345, 0.7101, 0.893], ["O", 0.9525, 0.2602, 0.6464], ["Ta", 0.5102, 0.4362, 0.5995], ["O", 0.9986, 0.3421, 0.9546], ["O", 0.2813, 0.7599, 0.9585], ["O", 0.1353, 0.6143, 0.4732], ["O", 0.6482, 0.1207, 0.6843], ["O", 0.302, 0.2396, 0.4975], ["O", 0.9639, 0.0134, 0.8909], ["O", 0.4746, 0.3702, 0.8773], ["O", 0.0403, 0.6677, 0.8198], ["O", 0.3976, 0.4477, 0.6359], ["Y", 0.6157, 0.8725, 0.5741], ["O", 0.3926, 0.4309, 0.8102], ["Ta", 0.7731, 0.6893, 0.6078], ["O", 0.1112, 0.9506, 0.8285], ["Ta", 0.1382, 0.7334, 0.9452], ["Ta", 0.7431, 0.2101, 0.7203], ["O", 0.3904, 0.4268, 0.9843], ["O", 0.0721, 0.2008, 0.8535], ["O", 0.4753, 0.2713, 0.9503], ["Ta", 0.3848, 0.3916, 0.925], ["O", 0.636, 0.7164, 0.7232], ["O", 0.7293, 0.2959, 0.6712], ["Y", 0.4824, 0.5386, 0.8551], ["Y", 0.6477, 0.937, 0.6741], ["Ta", 0.01, 0.063, 0.8434], ["O", 0.5056, 0.7875, 0.5303], ["O", 0.6011, 0.0424, 0.6141], ["O", 0.6405, 0.6279, 0.9948], ["Ta", 0.7938, 0.9529, 0.497], ["O", 0.1747, 0.7901, 0.769], ["O", 0.297, 0.9966, 0.9441], ["O", 0.4241, 0.7874, 0.7487], ["O", 0.352, 0.297, 0.6897], ["O", 0.5204, 0.6092, 0.7855], ["Y", 0.9696, 0.5172, 0.9399], ["Ta", 0.4634, 0.0949, 0.5856], ["O", 0.2779, 0.9049, 0.7164], ["O", 0.9123, 0.3826, 0.5663], ["Ta", 0.2023, 0.1436, 0.536]]}, "structure_after_r2scan": {"lattice_angstrom": [[12.272, 0.0, 0.0], [0.0, 12.272, 0.0], [0.0, 0.0, 34.403]], "sites_fractional": [["Ga", 0.0339, 0.0208, 0.4527], ["Ga", 0.2303, 0.2104, 0.4501], ["Ga", 0.0266, 0.5215, 0.4479], ["Ga", 0.2237, 0.7064, 0.4512], ["Ga", 0.5164, 0.0358, 0.4396], ["Ga", 0.7257, 0.1757, 0.4552], ["Ga", 0.531, 0.5011, 0.4381], ["Ga", 0.7171, 0.7241, 0.438], ["Sb", 0.1278, 0.368, 0.4068], ["Sb", 0.3653, 0.1264, 0.3975], ["Sb", 0.1308, 0.8689, 0.4076], ["Sb", 0.374, 0.6173, 0.4036], ["Sb", 0.6456, 0.3579, 0.401], ["Sb", 0.8835, 0.1205, 0.4052], ["Sb", 0.6218, 0.8826, 0.399], ["Sb", 0.877, 0.6203, 0.4024], ["Ga", 0.9991, 0.2518, 0.3586], ["Ga", 0.2443, 0.9908, 0.3567], ["Ga", 0.0002, 0.7533, 0.3589], ["Ga", 0.2501, 0.4957, 0.3581], ["Ga", 0.5024, 0.2562, 0.3567], ["Ga", 0.7564, 0.0012, 0.3569], ["Ga", 0.4943, 0.7494, 0.3576], ["Ga", 0.7503, 0.4966, 0.3565], ["Sb", 0.125, 0.125, 0.3121], ["Sb", 0.375, 0.375, 0.3121], ["Sb", 0.125, 0.625, 0.3121], ["Sb", 0.375, 0.875, 0.3121], ["Sb", 0.625, 0.125, 0.3121], ["Sb", 0.875, 0.375, 0.3121], ["Sb", 0.625, 0.625, 0.3121], ["Sb", 0.875, 0.875, 0.3121], ["Ga", 0.0, 0.0, 0.2675], ["Ga", 0.25, 0.25, 0.2675], ["Ga", 0.0, 0.5, 0.2675], ["Ga", 0.25, 0.75, 0.2675], ["Ga", 0.5, 0.0, 0.2675], ["Ga", 0.75, 0.25, 0.2675], ["Ga", 0.5, 0.5, 0.2675], ["Ga", 0.75, 0.75, 0.2675], ["Sb", 0.125, 0.375, 0.2229], ["Sb", 0.375, 0.125, 0.2229], ["Sb", 0.125, 0.875, 0.2229], ["Sb", 0.375, 0.625, 0.2229], ["Sb", 0.625, 0.375, 0.2229], ["Sb", 0.875, 0.125, 0.2229], ["Sb", 0.625, 0.875, 0.2229], ["Sb", 0.875, 0.625, 0.2229], ["Ga", 0.0, 0.25, 0.1784], ["Ga", 0.25, 0.0, 0.1784], ["Ga", 0.0, 0.75, 0.1784], ["Ga", 0.25, 0.5, 0.1784], ["Ga", 0.5, 0.25, 0.1784], ["Ga", 0.75, 0.0, 0.1784], ["Ga", 0.5, 0.75, 0.1784], ["Ga", 0.75, 0.5, 0.1784], ["Sb", 0.125, 0.125, 0.1338], ["Sb", 0.375, 0.375, 0.1338], ["Sb", 0.125, 0.625, 0.1338], ["Sb", 0.375, 0.875, 0.1338], ["Sb", 0.625, 0.125, 0.1338], ["Sb", 0.875, 0.375, 0.1338], ["Sb", 0.625, 0.625, 0.1338], ["Sb", 0.875, 0.875, 0.1338], ["Ga", 0.0001, 0.0012, 0.087], ["Ga", 0.2558, 0.245, 0.0885], ["Ga", 0.0086, 0.4908, 0.0904], ["Ga", 0.2561, 0.7509, 0.0857], ["Ga", 0.4886, 0.0131, 0.0877], ["Ga", 0.7503, 0.2494, 0.0885], ["Ga", 0.493, 0.5059, 0.0867], ["Ga", 0.7456, 0.7534, 0.0921], ["Sb", 0.1283, 0.365, 0.0435], ["Sb", 0.3574, 0.1196, 0.0376], ["Sb", 0.1278, 0.8812, 0.0397], ["Sb", 0.3655, 0.622, 0.0367], ["Sb", 0.6198, 0.3705, 0.0445], ["Sb", 0.8765, 0.13, 0.0408], ["Sb", 0.6175, 0.876, 0.0479], ["Sb", 0.8699, 0.6152, 0.053], ["Ga", 0.0234, 0.2295, 0.9947], ["Ga", 0.1583, 0.9896, 0.9705], ["Ga", 0.9637, 0.7596, 0.0112], ["Ga", 0.2353, 0.4776, 0.9897], ["Ga", 0.4559, 0.2907, 0.0038], ["Ga", 0.7658, 0.9731, 0.007], ["Ga", 0.535, 0.7246, 0.0024], ["Ga", 0.7348, 0.5129, 0.0073], ["Y", 0.8176, 0.359, 0.6257], ["O", 0.5722, 0.9094, 0.7373], ["O", 0.4843, 0.4861, 0.7179], ["O", 0.8892, 0.6468, 0.6077], ["O", 0.0827, 0.8737, 0.9448], ["O", 0.3066, 0.1144, 0.5838], ["Ta", 0.0487, 0.1842, 0.6823], ["O", 0.8782, 0.8761, 0.9958], ["Ta", 0.0066, 0.4514, 0.7068], ["O", 0.1601, 0.2288, 0.6517], ["O", 0.4813, 0.1779, 0.6252], ["Y", 0.1745, 0.7517, 0.8347], ["Y", 0.5547, 0.3936, 0.7658], ["O", 0.4389, 0.9149, 0.5707], ["O", 0.2205, 0.3899, 0.9399], ["O", 0.7777, 0.1346, 0.607], ["O", 0.5545, 0.7736, 0.9482], ["Y", 0.474, 0.2735, 0.5041], ["O", 0.7492, 0.6436, 0.8051], ["Y", 0.8763, 0.9996, 0.757], ["Y", 0.0417, 0.62, 0.6384], ["Ta", 0.3199, 0.2139, 0.7375], ["Ta", 0.6358, 0.912, 0.916], ["Ta", 0.7442, 0.5308, 0.838], ["Y", 0.0844, 0.4162, 0.551], ["Ta", 0.4912, 0.6419, 0.726], ["O", 0.8142, 0.9318, 0.6929], ["Y", 0.6599, 0.7799, 0.7748], ["O", 0.4092, 0.0581, 0.8613], ["O", 0.2732, 0.9888, 0.5257], ["O", 0.9764, 0.5507, 0.7444], ["O", 0.9469, 0.8925, 0.6233], ["Y", 0.166, 0.9764, 0.7632], ["O", 0.1636, 0.1482, 0.7278], ["O", 0.509, 0.9812, 0.9369], ["Ta", 0.9902, 0.5093, 0.8417], ["O", 0.2597, 0.1806, 0.7946], ["O", 0.6174, 0.6219, 0.4552], ["O", 0.7952, 0.5103, 0.9574], ["O", 0.0265, 0.0378, 0.6672], ["O", 0.8725, 0.4418, 0.817], ["O", 0.1282, 0.1224, 0.4798], ["O", 0.2938, 0.7716, 0.4934], ["Y", 0.1001, 0.2472, 0.7846], ["O", 0.5734, 0.1662, 0.4614], ["Ta", 0.4219, 0.9244, 0.7255], ["O", 0.9387, 0.7331, 0.6886], ["Ta", 0.387, 0.8719, 0.5154], ["O", 0.5228, 0.8476, 0.8761], ["Ta", 0.246, 0.7324, 0.7193], ["O", 0.1084, 0.5207, 0.5948], ["O", 0.6379, 0.5765, 0.8767], ["O", 0.6425, 0.308, 0.6033], ["O", 0.4549, 0.9522, 0.4788], ["O", 0.0171, 0.9061, 0.7305], ["O", 0.2419, 0.3623, 0.7507], ["O", 0.2951, 0.2417, 0.8953], ["O", 0.0198, 0.3059, 0.724], ["O", 0.631, 0.4407, 0.8198], ["O", 0.2584, 0.5775, 0.7475], ["O", 0.7805, 0.2646, 0.4951], ["O", 0.9625, 0.9516, 0.4932], ["Ta", 0.6464, 0.1614, 0.6316], ["Y", 0.8992, 0.8769, 0.9331], ["Y", 0.3914, 0.1087, 0.9267], ["O", 0.3981, 0.5216, 0.9109], ["O", 0.1062, 0.1333, 0.9616], ["O", 0.5826, 0.9327, 0.8112], ["Ta", 0.6755, 0.0546, 0.8216], ["O", 0.8423, 0.0443, 0.8222], ["Ta", 0.9494, 0.8819, 0.6774], ["O", 0.679, 0.0081, 0.8753], ["O", 0.9617, 0.7038, 0.9563], ["O", 0.3179, 0.839, 0.8626], ["Y", 0.406, 0.2291, 0.8324], ["O", 0.7492, 0.7977, 0.9095], ["O", 0.3606, 0.6431, 0.6895], ["O", 0.6963, 0.5084, 0.6238], ["O", 0.6949, 0.307, 0.7452], ["O", 0.1228, 0.5718, 0.9675], ["Ta", 0.8372, 0.3897, 0.5166], ["O", 0.0725, 0.085, 0.5605], ["O", 0.4482, 0.2527, 0.766], ["Y", 0.3035, 0.2686, 0.6167], ["O", 0.5011, 0.4471, 0.4883], ["Ta", 0.2529, 0.4875, 0.7916], ["O", 0.1865, 0.277, 0.5616], ["O", 0.7415, 0.0296, 0.4755], ["O", 0.3778, 0.0721, 0.7279], ["O", 0.9677, 0.4452, 0.4942], ["O", 0.7303, 0.4877, 0.5223], ["O", 0.6965, 0.6859, 0.56], ["O", 0.0442, 0.4329, 0.8854], ["Y", 0.9456, 0.064, 0.6053], ["O", 0.9151, 0.4735, 0.6649], ["O", 0.6749, 0.7771, 0.6294], ["O", 0.1509, 0.7207, 0.6788], ["O", 0.589, 0.1716, 0.8267], ["O", 0.8698, 0.5608, 0.8769], ["O", 0.7089, 0.0794, 0.7635], ["O", 0.826, 0.8298, 0.7699], ["O", 0.0214, 0.0847, 0.7828], ["Y", 0.3892, 0.8354, 0.9264], ["Y", 0.9705, 0.7271, 0.7568], ["Y", 0.5816, 0.6006, 0.5175], ["O", 0.3565, 0.9338, 0.7892], ["O", 0.4556, 0.9072, 0.6741], ["Y", 0.6922, 0.6421, 0.9317], ["O", 0.5157, 0.1265, 0.5433], ["O", 0.4381, 0.3331, 0.5659], ["O", 0.7353, 0.9756, 0.9525], ["Ta", 0.4277, 0.9238, 0.8379], ["O", 0.769, 0.7896, 0.4835], ["O", 0.8753, 0.1498, 0.7174], ["Y", 0.1136, 0.2682, 0.9104], ["O", 0.7719, 0.9309, 0.5532], ["O", 0.1329, 0.4936, 0.682], ["Y", 0.3142, 0.461, 0.6935], ["O", 0.2781, 0.5988, 0.8281], ["O", 0.1141, 0.4285, 0.8104], ["O", 0.5209, 0.5419, 0.5742], ["O", 0.1195, 0.6899, 0.8912], ["O", 0.9477, 0.2346, 0.6444], ["Ta", 0.5198, 0.4145, 0.6001], ["O", 0.9921, 0.3259, 0.9543], ["O", 0.2701, 0.742, 0.9566], ["O", 0.1287, 0.6062, 0.4711], ["O", 0.6411, 0.087, 0.6832], ["O", 0.3052, 0.2204, 0.4979], ["O", 0.9557, 0.9958, 0.8899], ["O", 0.4593, 0.3525, 0.8747], ["O", 0.0242, 0.6458, 0.819], ["O", 0.4044, 0.4223, 0.6359], ["Y", 0.62, 0.8522, 0.5709], ["O", 0.3882, 0.4237, 0.8055], ["Ta", 0.7416, 0.6479, 0.6091], ["O", 0.0922, 0.9261, 0.8253], ["Ta", 0.1264, 0.7176, 0.9433], ["Ta", 0.7284, 0.1816, 0.7191], ["O", 0.382, 0.4144, 0.9826], ["O", 0.0582, 0.1806, 0.8518], ["O", 0.4646, 0.2582, 0.9491], ["Ta", 0.3716, 0.3746, 0.9243], ["O", 0.6174, 0.7133, 0.7111], ["O", 0.7205, 0.264, 0.669], ["Y", 0.4723, 0.519, 0.8544], ["Y", 0.6343, 0.8984, 0.6757], ["Ta", 0.9955, 0.0428, 0.8416], ["O", 0.5102, 0.7726, 0.5254], ["O", 0.5954, 0.0083, 0.6125], ["O", 0.6342, 0.6172, 0.9914], ["Ta", 0.8153, 0.9239, 0.5015], ["O", 0.1557, 0.7626, 0.7661], ["O", 0.2856, 0.9796, 0.9426], ["O", 0.4012, 0.7667, 0.7436], ["O", 0.3407, 0.2798, 0.6891], ["O", 0.5313, 0.6255, 0.7782], ["Y", 0.9639, 0.4983, 0.9406], ["Ta", 0.4557, 0.0649, 0.5851], ["O", 0.2595, 0.8888, 0.7154], ["O", 0.9026, 0.3647, 0.5657], ["Ta", 0.2002, 0.1235, 0.5355]]}, "definitions": "The barrier for holes is the channel's valence edge less the insulator's, and that for electrons is the insulator's conduction edge less the channel's. By our own rule, the glass's valence edge passes over one filled level for every 20 anions, which in oxides usually puts it 0.2 to 0.7 eV under the highest, and with nitrogen can put it further. Its conduction edge passes over up to as many empty levels that are spread over fewer than ten atoms.", "run_times": ["r²SCAN and HSE06 on the channel's crystal in our DFT code (8 atoms): 64 s on 16 vCPUs (AMD EPYC).", "melt, quench and vibrations of the glass with PET-MAD, 6 runs (96 atoms): 1,339 to 1,531 s each on 4 vCPUs (AMD EPYC).", "r²SCAN relaxation of the glass in our DFT code, 6 runs (96 atoms): 94 to 526 s each on 16 vCPUs (AMD EPYC, Intel Xeon).", "levels of the glass in our DFT code, once with HSE06 and twice with dielectric-dependent PBE0, 6 runs (96 atoms): 187 to 313 s each on 16 vCPUs (AMD EPYC, Intel Xeon).", "melt and quench of the insulator on the channel with PET-MAD, 10 runs (250 atoms): 611 to 1,445 s each on 16 vCPUs (AMD EPYC, Intel Xeon).", "r²SCAN relaxation of the stack in our DFT code, 10 runs (250 atoms): 317 to 1,042 s each on 16 vCPUs (AMD EPYC, Intel Xeon)."]}